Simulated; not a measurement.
{"conductor": "ScAl (CsCl type)", "space_group": "Pm-3m (221)", "shape": "a free-standing (100) film with both faces ending in Al", "atoms_in_the_bare_cut's_repeat": "Al9Sc8", "nominal_thickness_nm_at_r²SCAN's_lattice": 2.87, "series": ["The (100) films of ScAl (CsCl type) with both faces ending in Al", "Conductors' bare films of about 3 nm in thickness"], "about": "The ballistic conductance counts the channels that are open along the current, with the atoms at rest. It's the most that this perfect periodic structure could pass, with ideal contacts, and isn't a resistivity: a real line conducts far less once it's longer than a mean free path, and roughness can scatter its surface's states most.", "method": "Plane-wave PAW DFT in VASP, in r²SCAN, PBEsol and RPBE, at 450 eV, with the datasets Al and Sc_sv, about 15 Å of vacuum and no dipole correction. The structure is r²SCAN's, and in PBEsol and RPBE it's scaled evenly to that method's own bulk volume, without being relaxed again. The self-consistent run, which gives the work function, has a Gaussian smearing of 0.06 eV, and k-points that span 60 Å or more. In its fixed potential we took the bands and their slopes at 330 k-points in r²SCAN, on a mesh that is 2 times as fine near the Fermi level. Our own script then continued each level linearly across its cell of that mesh, found the chemical potential at 300 K, and averaged the number of open channels over the electrons' energies. The bulk's values are calculated likewise, along the same direction. The nominal thickness is that of a layer that holds the conductor's atoms at the bulk's mean volume for an atom. The excess energy is at 0 K, over as much of the bulk crystal as its atoms make, with the rest as Al metal. That is a lower bound, as the conductor may form a richer compound before it can stand beside that element. 1 fΩ m² is 10⁻¹⁵ Ω m², and one quantum is 77.5 µS.", "structure_found_by": "It's a flat cut through the crystal. It keeps r²SCAN's bulk lattice along its plane, in the shortest repeat. PBEsol relaxed all its atoms, both as cut and from a shaken start with no symmetry. The shaken one ended no lower, to within 6 meV, so r²SCAN then relaxed the other. Longer repeats and other packings weren't searched, so it needn't be the lowest form, and a real film might reconstruct or break up. r²SCAN's relaxation has 0.1 eV of smearing, and k-points that span 40 Å or more. With those it also tried a start with parallel moments and one with mixed signs. No moment of 0.1 μB stayed that lowers the cell by 3 meV, so the final runs start with no spin.", "tests": "Our sums gave free electrons' exact conductance within 1% in one, two and three dimensions, but they can miscount at a node or a small gap, usually upwards, unless the mesh there is very fine. Several metals' bulk conductances are within about 1% of those that a second code, our DFT code, gave by another method, and CoSi's and CuAl2's within 3%. A finer mesh moved most tested bulks' by at most about 1%. In seven films, of Cu, Ru, Mo, NiAl, MoP, CoSi and NbAs, a cutoff of 600 eV, 5 Å more vacuum, denser k-points or a finer mesh for the bands moved r²SCAN's conductance by at most 1.1%, its excess energy by 0.4% and its work function by 0.03 eV (0.7%). ", "lab_check": "The conductance hasn't been checked against measurements. The work functions missed our check, on 24 clean faces of ten elements, in films of 1.5 nm or more, against Derry, Kern and Worth's recommended values (as arXiv:1902.07811 quotes them). On average r²SCAN's were 0.28 eV (5.9%) off, PBEsol's 0.20 eV (4.2%) and RPBE's 0.41 eV (8.7%), mostly too low, where our mark was 5%. Their changes between faces were 38 to 43% off, against a mark of 35%, though about 89% had the right sign.", "results": {"r²SCAN": {"ballistic_conductance_along": {"[010]": {"in_quanta_of_2e2_over_h_per_nm_of_width": 13.3, "per_area_of_the_cross_section_per_fOhm_m2": 0.36, "the_bulk's_per_fOhm_m2": 0.379, "over_the_bulk's": 0.948, "quanta_with_the_chemical_potential_shifted_by_eV": {"-0.2": 14.7, "-0.1": 14.2, "+0.1": 13.1, "+0.2": 13.3}, "conductivity_over_the_bulk's_if_all_states_had_one_lifetime": 0.91}, "[011]": {"in_quanta_of_2e2_over_h_per_nm_of_width": 14.1, "per_area_of_the_cross_section_per_fOhm_m2": 0.382, "the_bulk's_per_fOhm_m2": 0.387, "over_the_bulk's": 0.987, "quanta_with_the_chemical_potential_shifted_by_eV": {"-0.2": 15.8, "-0.1": 15.2, "+0.1": 13.8, "+0.2": 13.9}, "conductivity_over_the_bulk's_if_all_states_had_one_lifetime": 0.91}}, "density_of_states_at_the_chemical_potential_per_eV_and_atom_of_the_conductor": 0.371, "the_bulk's_density_of_states": 0.358, "work_function_eV": 3.84, "excess_energy_eV_per_atom": 0.102, "excess_energy_per_nominal_surface_J_m2": 1.22}, "PBEsol": {"lengths_scaled_by": 0.992, "ballistic_conductance_along": {"[010]": {"in_quanta_of_2e2_over_h_per_nm_of_width": 13.3, "per_area_of_the_cross_section_per_fOhm_m2": 0.363, "the_bulk's_per_fOhm_m2": 0.372, "over_the_bulk's": 0.975, "quanta_with_the_chemical_potential_shifted_by_eV": {"-0.2": 14.7, "-0.1": 14.1, "+0.1": 12.9, "+0.2": 13.0}, "conductivity_over_the_bulk's_if_all_states_had_one_lifetime": 0.93}, "[011]": {"in_quanta_of_2e2_over_h_per_nm_of_width": 14.2, "per_area_of_the_cross_section_per_fOhm_m2": 0.388, "the_bulk's_per_fOhm_m2": 0.381, "over_the_bulk's": 1.02, "quanta_with_the_chemical_potential_shifted_by_eV": {"-0.2": 15.8, "-0.1": 15.2, "+0.1": 13.7, "+0.2": 13.6}, "conductivity_over_the_bulk's_if_all_states_had_one_lifetime": 0.93}}, "density_of_states_at_the_chemical_potential_per_eV_and_atom_of_the_conductor": 0.406, "the_bulk's_density_of_states": 0.38, "work_function_eV": 3.85, "excess_energy_eV_per_atom": 0.104, "excess_energy_per_nominal_surface_J_m2": 1.27}, "RPBE": {"lengths_scaled_by": 1.011, "ballistic_conductance_along": {"[010]": {"in_quanta_of_2e2_over_h_per_nm_of_width": 14.1, "per_area_of_the_cross_section_per_fOhm_m2": 0.377, "the_bulk's_per_fOhm_m2": 0.379, "over_the_bulk's": 0.993, "quanta_with_the_chemical_potential_shifted_by_eV": {"-0.2": 15.3, "-0.1": 14.8, "+0.1": 13.6, "+0.2": 14.4}, "conductivity_over_the_bulk's_if_all_states_had_one_lifetime": 0.97}, "[011]": {"in_quanta_of_2e2_over_h_per_nm_of_width": 14.9, "per_area_of_the_cross_section_per_fOhm_m2": 0.398, "the_bulk's_per_fOhm_m2": 0.388, "over_the_bulk's": 1.03, "quanta_with_the_chemical_potential_shifted_by_eV": {"-0.2": 16.4, "-0.1": 15.8, "+0.1": 14.3, "+0.2": 14.9}, "conductivity_over_the_bulk's_if_all_states_had_one_lifetime": 0.97}}, "density_of_states_at_the_chemical_potential_per_eV_and_atom_of_the_conductor": 0.421, "the_bulk's_density_of_states": 0.407, "work_function_eV": 3.74, "excess_energy_eV_per_atom": 0.089, "excess_energy_per_nominal_surface_J_m2": 1.04}}, "agreement_on_the_conductance_per_area": {"[010]": {"range_across_methods_as_percent_of_their_mean": 5, "it_is": "within 3% of the bulk's in at least one method"}, "[011]": {"range_across_methods_as_percent_of_their_mean": 4, "it_is": "within 3% of the bulk's in at least one method"}}, "inside_the_film": {"about": "In r²SCAN. The shares of the conductance along [010] weigh each state by its projections on the atoms' spheres, which favour d orbitals.", "layers": 17, "spacings_of_the_top_layers_in_the_bulk_and_here_A": [[1.687, 1.526], [1.687, 1.705], [1.687, 1.707]], "percent_of_the_conductance_by_layer_from_the_top": [["Al", 1.9], ["Sc", 11.4], ["Al", 1.1], ["Sc", 11.2], ["Al", 1.1], ["Sc", 11.5], ["Al", 0.9], ["Sc", 10.4], ["Al", 0.9], ["Sc", 10.4], ["Al", 0.9], ["Sc", 11.5], ["Al", 1.1], ["Sc", 11.2], ["Al", 1.1], ["Sc", 11.4], ["Al", 1.9]]}, "structure_in_r²SCAN": {"repeat_A": [[3.3735, 0.0, 0.0], [0.0, 3.3735, 0.0]], "currents'_directions": {"[010]": [1.0, 0.0, 0.0], "[011]": [0.707, 0.707, 0.0]}, "atoms_A": [["Al", 0.0, 0.0, 7.677], ["Sc", 1.687, 1.687, 9.203], ["Al", 0.0, 0.0, 10.908], ["Sc", 1.687, 1.687, 12.615], ["Al", 0.0, 0.0, 14.306], ["Sc", 1.687, 1.687, 15.988], ["Al", 0.0, 0.0, 17.662], ["Sc", 1.687, 1.687, 19.331], ["Al", 0.0, 0.0, 21.0], ["Sc", 1.687, 1.687, 22.669], ["Al", 0.0, 0.0, 24.338], ["Sc", 1.687, 1.687, 26.012], ["Al", 0.0, 0.0, 27.694], ["Sc", 1.687, 1.687, 29.385], ["Al", 0.0, 0.0, 31.092], ["Sc", 1.687, 1.687, 32.797], ["Al", 0.0, 0.0, 34.323]]}, "run_times": ["r²SCAN relaxation of a bulk crystal, in VASP, 4 runs (1 to 2 atoms): 12 to 28 s each on 16 vCPUs (AMD EPYC, Intel Xeon).", "r²SCAN bands of a bulk crystal, in VASP (2 atoms): 175 s on 16 vCPUs (Intel Xeon).", "PBEsol relaxation of a bulk crystal, in VASP, 4 runs (1 to 2 atoms): 6 to 12 s each on 16 vCPUs (AMD EPYC, Intel Xeon).", "PBEsol bands of a bulk crystal, in VASP (2 atoms): 83 s on 16 vCPUs (AMD EPYC).", "RPBE relaxation of a bulk crystal, in VASP, 4 runs (1 to 2 atoms): 6 to 14 s each on 16 vCPUs (AMD EPYC, Intel Xeon).", "RPBE bands of a bulk crystal, in VASP (2 atoms): 83 s on 16 vCPUs (Intel Xeon).", "PBEsol relaxation of a film, in VASP, 2 runs (17 atoms): 597 to 1,235 s each on 16 vCPUs (AMD EPYC, Intel Xeon).", "r²SCAN relaxation of a film, in VASP (17 atoms): 1,100 s on 16 vCPUs (AMD EPYC).", "r²SCAN single point of a film, in VASP, 2 runs (17 atoms): 844 to 1,987 s each on 16 vCPUs (Intel Xeon).", "r²SCAN bands of a film, in VASP (17 atoms): 5,894 s on 16 vCPUs (AMD EPYC).", "r²SCAN single point of a bulk crystal, in VASP, 2 runs (1 to 2 atoms): 20 to 39 s each on 16 vCPUs (AMD EPYC).", "PBEsol bands of a film, in VASP (17 atoms): 3,350 s on 16 vCPUs (Intel Xeon).", "PBEsol single point of a bulk crystal, in VASP, 2 runs (1 to 2 atoms): 5 to 17 s each on 16 vCPUs (AMD EPYC, Intel Xeon).", "RPBE bands of a film, in VASP (17 atoms): 962 s on 16 vCPUs (AMD EPYC).", "RPBE single point of a bulk crystal, in VASP, 2 runs (1 to 2 atoms): 16 to 37 s each on 16 vCPUs (AMD EPYC)."]}